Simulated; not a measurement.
{"film": "amorphous In–Ga–Zn oxide (In:Ga:Zn = 2:1:2)", "defect": "one added H", "series": "Added H atoms in amorphous In–Ga–Zn oxide (In:Ga:Zn = 2:1:2), from site to site", "method": "Plane-wave PAW DFT in our DFT code, at the one k-point (¼, ¼, ¼) and at the film's own fixed lattice. r²SCAN found the structures, with the middle of a smooth cutoff at 330 eV in the searches and then at 540 eV. HSE06, DD-PBE0 and HISS are single points at those structures, at 510 eV. DD-PBE0 has 1/ε∞ = 0.265 of exact exchange, by the film's calculated ε∞, and HISS is a double range-separated hybrid. An even number of electrons was relaxed without spin, and then tested for a lower magnetic state in r²SCAN, but in the hybrids only at saddles with a narrow gap. \"HSE06, relaxed\" is no single point, but has each structure converged again in HSE06. At each charge DFT relaxed starting structures about the site, and for a full shell that stayed there a learned potential proposed more. The lowest form at the site was taken, which needn't be the lowest in the cell. Where hops were searched, it then settled, step by step, into any lower minimum that it reaches with its electrons kept, either over less than 0.2 eV or, if that minimum is no hop away, by a way no higher than its lowest hop. Values are for the settled form unless they say otherwise. H was searched throughout one sphere, of radius 3.5 Å about an O, so its forms lie at different places. At +1 it's a hydroxyl. At −1 it was searched as H⁻ on metal, and separately as a hydroxyl beside two electrons that metals trap within 4.2 Å of the H, and a level takes the lower of those in each method unless it says otherwise. That second search mostly began by drawing two metals together as the O between them made way. It had no learned potential, hops or settling, so how fast its form arises is unknown, and charge 0 wasn't started from it. A formation energy has the Fermi level at the conduction edge, counts O from ½O₂ and H from ½H₂ at rest, and has Kumagai and Oba's correction for a charge's images. A level (q/q′) is the Fermi level at which those charges tie. Levels are counted from the same method's conduction edge in the perfect cell, with its atoms at rest, so a negative one is in the gap and a positive one in the band. That edge is at Γ, from a 2×2×2 mesh. Electrons that spread over more than a quarter of the atoms are the band's, and give no value. Atoms' shares and charges, lengths and harmonic wavenumbers are r²SCAN's. A free energy adds the ideal gas and three modes for each atom that comes or goes, and no other change in the film's vibrations or edges. To see whether the glass itself had relaxed, each full shell's form was undone, with any missing O put back in the best of up to 25 holes. A form one hop away wasn't, and may include such a gain. It's the end of one of the lowest few hops, and others may end lower. In, Ga and Zn count as bonded to O within 2.65, 2.35 and 2.5 Å, and to H within 2.45, 2.2 and 2.25. A bond to O is broken or made if it passes that by 0.15 Å on both sides. Coordinates are in Å from the O, the vacant site, the H or the middle of two H.", "film's_making": "The film is modelled by 7 cubic, periodic and stoichiometric cells of 161 atoms, with no surface and no hydrogen of their own. A learned potential cooled each from a melt, at 10 K/ps from 1,900 to 700 K, at no pressure. 1 more of this film's cells was dropped for beginning to crystallise. r²SCAN relaxed the cells to zero pressure, though a cube keeps a shear stress of about 1 GPa, and aged them: it put a vacancy (neutral, and +2) or a proton at each O, or a hydride beside each metal atom, relaxed, undid that and relaxed again, and kept any form that was over 0.04 eV lower with no O–O or metal–metal bond. A wider search can still find lower ones. A sputtered or ALD film isn't made so, and its structure may differ.", "known_errors": "At 34 sites r²SCAN's search was repeated with twice the effort and another seed. Of their 60 forms, 49 kept their energy within 0.05 eV. Seven came out lower, by up to 0.4 eV (about 30% of r²SCAN's gap), and four higher, by up to 0.75. Forms in five compositions were relaxed again in cells eight times as large, in r²SCAN at the lower cutoff and with no new search. Some bare vacancies then gave their electrons to the band, and fell by 0.4 to 1.5 eV (30% of r²SCAN's gap or more), so the small cell can hold forms that a film wouldn't. They were all three neutral ones whose filled level lay within 0.3 eV of the conduction edge, three of 13 from there to 0.7, and seven of nine at +1 within 0.6, but none of 13 deeper forms. With electrons kept at the defect, 39 levels moved by 0.05 eV (root mean square; 4% of that gap), and 81 formation energies by 0.06, but 20 others, in which more than five atoms move over 0.5 Å, by 0.18 (15%). At the same structures, 16 r²SCAN levels differed in VASP by 0.04 eV, and 40 formation energies by 0.07 (root mean squares; 3 and 5% of the gap). From each method's conduction edge, 29 levels lay on average 0.57 eV higher in r²SCAN than in the RPA with G₀W₀'s edge, and 0.40 higher in HSE06 (19 and 14% of G₀W₀'s gap). DD-PBE0's and HISS's differed from the RPA's by 2 and 5% of it (root mean squares), though their gaps are 17% wider. Those tests were made before the hydroxyl was searched at −1. With about twice the starts its energy stayed within 0.05 eV at 17 of 24 sites, fell at six, by up to 0.3 eV (about 25% of r²SCAN's gap), and rose at one, by 0.4. A site then also starts from the whole cell's other minima, which lowered about one in eight, by a median of 0.3 eV and up to 1.2. Others may be missed by as much. In cells eight times as large, 20 forms with two electrons trapped beside one H were relaxed again too. Five of the nine whose filled level lay over r²SCAN's conduction edge or within 0.3 eV of it gave them to the band, but none of 11 deeper ones. With their electrons kept, their levels moved by 0.05 eV (root mean square; 3% of r²SCAN's gap). With the hydroxyl, 13 r²SCAN levels differed in VASP by 0.02 eV (2% of the gap), and 11 lay on average 0.57 eV over the RPA's, HSE06's 0.36 over, DD-PBE0's 0.04 under and HISS's 0.06 over (19, 12, 1 and 2% of G₀W₀'s gap). The correction for images puts its whole charge at the H, which by a model of two point charges lowers its level by about 0.02 eV.", "lab_check": "We found no measured thermodynamic level or formation energy of this defect in an amorphous film, so those and their trends with composition are unchecked. r²SCAN and HSE06 make H a shallow donor in crystalline ZnO, In₂O₃ and β-Ga₂O₃, as H or muonium is observed to be, while DD-PBE0 and HISS put its (+1/−1) level 0.3 eV under β-Ga₂O₃'s conduction edge. In dense amorphous InGaZnO₄ each method makes the lowest H⁺ stabler than the lowest H⁻ up to the conduction edge, in all eight cells, and in HSE06 no neutral atom was stable at any of 58 sites, as measured carriers and muons imply. A hydroxyl beside two trapped electrons, which was searched after that check, is stabler than the cell's lowest H⁺ at the edge in one of them in DD-PBE0 and HISS, and in none in r²SCAN or HSE06. With no bar set, H⁻'s filled level there (at the 50 or so sites where it stood out from the valence band) was on average 27% shallower in HSE06 than a measured state that grows with H but may be OH's, and 3 to 6% deeper in HISS and DD-PBE0. Five of hydrogen's harmonic wavenumbers in crystalline ZnO and In₂O₃ were 5.3% from measured ones in r²SCAN (root mean square, with the stretches' anharmonicity taken out), which just misses our bar of 5%. HSE06's gap of amorphous InGaZnO₄ is 21% under measured ones, and DD-PBE0's and HISS's are 8 to 9% over.", "cell": {"atoms": "In28 Ga14 Zn28 O91", "side_Å": 12.74, "film's_density_g/cm³": 6.03}, "site": "cell 1, site 77, an O that was chosen at random, apart from its cell's others", "cell's_gap_eV": {"r²SCAN": 1.28, "HSE06": 2.4, "DD-PBE0": 3.24, "HISS": 3.3, "HSE06, relaxed": 2.45}, "calculated_static_permittivity_in_the_correction": 13.2, "charges": [{"charge": "+1", "starting_structures": "53, of which 8 went to another place or bonding", "hydrogen_is": "a hydroxyl", "hydrogen": [{"nearest_O_Å": 0.982, "next_O_Å": 1.82, "between_those_O_Å": 2.73, "nearest_O's_metals": "Zn at 2.11 Å (4 O), In at 2.28 Å (5 O), In at 2.48 Å (5 O)", "Bader_charge_e": 0.59}], "from_the_chosen_site_Å": 3.43, "film's_change": {"furthest_move": "O by 0.68 Å", "move_over_0.5_Å": "1 O", "bonds_broken": "1 In–O", "bonds_made": "1 In–O"}, "atoms_within_3.5_Å_xyz": "H 0.00 0.00 0.00; O -0.14 0.27 0.93; O 0.94 0.03 -1.57; In 0.42 2.44 0.51; Zn -2.06 0.89 1.55; In 0.74 -1.79 2.00; Ga 2.62 0.60 -1.09; In 0.83 -1.98 -2.20; O -1.41 -1.95 -1.94; Zn 0.14 1.35 -2.80; O -1.04 -2.63 1.34; O -0.35 2.79 -1.52; O 2.36 2.18 -0.12; O -1.62 2.64 0.90; In -2.75 -0.27 -1.99; O 2.11 -2.62 0.72", "H's_wavenumbers_cm⁻¹": [3410, 1017, 804], "formation_energy_eV": {"r²SCAN": -1.1, "HSE06": -1.0, "DD-PBE0": -0.66, "HISS": -0.77, "HSE06, relaxed": -0.97}, "of_which_the_images'_correction_in_r²SCAN_eV": 0.09, "to_add_for_a_free_energy_eV": {"for its H, against 0.05 bar of H₂": {"100 °C": 0.44}}}, {"charge": "0", "searched_without": "any start from the hydroxyl beside trapped electrons, which with one electron may be a form too, and the lowest", "starting_structures": "2, of which 2 gave electrons to the conduction band", "no_form": "r²SCAN found none here, and the hybrids weren't tried."}, {"charge": "−1", "searched_as": "H⁻ on metal", "starting_structures": "45, of which 3 went to another place or bonding and 6 gave electrons to the conduction band", "hydrogen_is": "H on metal", "hydrogen": [{"nearest_O_Å": 2.269, "its_metals": "Ga at 1.69 Å (4 O), In at 1.94 Å (6 O)", "Bader_charge_e": -0.48}], "from_the_chosen_site_Å": 2.56, "film's_change": {"furthest_move": "Ga by 0.82 Å", "move_over_0.5_Å": "1 Ga and 1 O", "bonds_broken": "1 Ga–O and 1 Zn–O", "bonds_made": "1 In–O and 1 Zn–O"}, "atoms_within_3.5_Å_xyz": "H 0.00 0.00 0.00; Ga 0.86 -1.45 0.20; In -0.86 0.19 -1.73; O 0.96 -0.63 1.96; O -2.29 -0.91 -0.61; O 0.36 -1.91 -1.64; O 1.23 0.90 -2.06; O -0.98 2.35 -1.13; O 2.66 -1.29 -0.17; In 1.10 2.64 -0.87; Ga -1.81 -2.41 0.38; O -0.08 -3.00 0.81; In 0.07 1.51 2.79; O -1.92 1.63 1.98; O 1.05 2.83 1.28", "H's_wavenumbers_cm⁻¹": [1537, 1187, 674], "highest_filled_Kohn–Sham_level_with_over_8%_on_H,_where_near_or_over_the_valence_edge_eV": {"r²SCAN": -1.05, "HSE06": -1.96, "DD-PBE0": -2.78, "HISS": -2.77, "HSE06, relaxed": -1.98}, "formation_energy_eV": {"r²SCAN": 1.57, "HSE06": 1.52, "DD-PBE0": 1.16, "HISS": 1.28, "HSE06, relaxed": 1.48}, "of_which_the_images'_correction_in_r²SCAN_eV": 0.09, "to_add_for_a_free_energy_eV": {"for its H, against 0.05 bar of H₂": {"100 °C": 0.33}}}, {"charge": "−1", "searched_as": "a hydroxyl beside two trapped electrons", "starting_structures": "93, of which 52 gave electrons to the conduction band, 9 trapped their charge elsewhere in the film and 4 went to another place or bonding", "hydrogen_is": "a hydroxyl", "hydrogen": [{"nearest_O_Å": 0.984, "next_O_Å": 2.0, "between_those_O_Å": 2.98, "nearest_O's_metals": "Zn at 2.04 Å (4 O), In at 2.23 Å (5 O), In at 2.41 Å (4 O)", "Bader_charge_e": 0.58}], "trapped_electrons": {"of_the_highest_filled_level": "Zn with 3 O has 20% (and gains 0.40 e), In with 4 O has 18% (and gains 0.55 e)", "closest_of_those_metals": "Zn–In at 2.53 Å, against 2.86 in the perfect film"}, "from_the_chosen_site_Å": 3.34, "film's_change": {"furthest_move": "O by 1.34 Å", "move_over_0.5_Å": "4 O", "bonds_broken": "2 In–O and 1 Zn–O", "bonds_made": "1 In–O"}, "atoms_within_3.5_Å_xyz": "H 0.00 0.00 0.00; O -0.28 -0.61 -0.72; O 0.47 1.24 1.49; Zn -0.41 -2.55 -0.12; O 1.69 1.05 -1.67; In 1.55 -1.04 -1.92; O -0.35 -2.02 1.75; In 1.41 -0.98 2.13; Zn -1.51 1.81 1.62; In -2.11 0.41 -1.92; Zn -1.96 -1.16 2.31; O 2.74 -1.74 0.75; In 1.02 3.15 0.57; O 1.17 -2.99 -1.19", "H's_wavenumbers_cm⁻¹": [3392, 954, 846], "trapped_electrons'_Kohn–Sham_level_eV": {"r²SCAN": 0.05, "HSE06": -0.42, "DD-PBE0": -1.15, "HISS": -0.8, "HSE06, relaxed": -0.57}, "formation_energy_eV": {"r²SCAN": 1.04, "HSE06": 0.9, "DD-PBE0": 0.56, "HISS": 0.73, "HSE06, relaxed": 0.82}, "of_which_the_images'_correction_in_r²SCAN_eV": 0.08, "to_add_for_a_free_energy_eV": {"for its H, against 0.05 bar of H₂": {"100 °C": 0.44}}, "relaxed_at_+1,_in_r²SCAN_at_the_lower_cutoff": {"over_the_form_given_at_+1_eV": 1.32, "film's_furthest_atom_from_its_first_place_Å": 1.09}}], "level_(+1/−1)_from_the_conduction_edge_eV": {"r²SCAN": 1.07, "HSE06": 0.95, "DD-PBE0": 0.61, "HISS": 0.75, "HSE06, relaxed": 0.9}, "that_level_with_each_form_at_−1_eV": {"searched as H⁻ on metal": {"r²SCAN": 1.34, "HSE06": 1.26, "DD-PBE0": 0.91, "HISS": 1.02, "HSE06, relaxed": 1.23}, "searched as a hydroxyl beside two trapped electrons": {"r²SCAN": 1.07, "HSE06": 0.95, "DD-PBE0": 0.61, "HISS": 0.75, "HSE06, relaxed": 0.9}}, "stable_charge_at_the_conduction_edge,_before_any_hop": {"r²SCAN": "+1", "HSE06": "+1", "DD-PBE0": "+1", "HISS": "+1", "HSE06, relaxed": "+1"}, "those_methods_agree_on_it": true, "notes": ["In the second form at −1, in r²SCAN, the highest filled level lies over the conduction edge or within 0.3 eV of it, so in a larger cell the band may take its electrons."], "note_on_the_runs": "A run of rough relaxations has up to four, with the time of all and the steps of the longest.", "run_times": ["rough r²SCAN relaxations of a search, in our DFT code, 30 runs (161 to 162 atoms): 55 to 481 s each on 8 vCPUs (AMD EPYC, Intel Xeon).", "relaxations with a learned potential, and not DFT, 2 runs (162 atoms): 5 to 6 s each on one shared H100.", "r²SCAN relaxation and single point, in our DFT code, 4 runs (161 to 162 atoms): 143 to 849 s each on 8 vCPUs (AMD EPYC, Intel Xeon).", "single points in HSE06, DD-PBE0, HISS, with the search for lower states, in our DFT code, 3 runs (161 to 162 atoms): 36 to 44 s each on one H200.", "HSE06 relaxation and single point, in our DFT code, 3 runs (161 to 162 atoms): 19 to 26 s each on one H200.", "r²SCAN force constants by finite differences, in our DFT code, 3 runs (162 atoms): 232 to 946 s each on 8 vCPUs (AMD EPYC, Intel Xeon).", "the molecule H₂ in each method, in our DFT code (2 atoms): 104 s on one H200.", "rough r²SCAN relaxations of a search, in our DFT code, 26 runs (161 to 162 atoms): 115 to 2,206 s each on 4 vCPUs (AMD EPYC, Intel Xeon).", "single points in HSE06, DD-PBE0, HISS, with the search for lower states, in our DFT code (162 atoms): 41 s on one H100.", "HSE06 relaxation and single point, in our DFT code (162 atoms): 26 s on one H100.", "rough r²SCAN relaxations of a search, in our DFT code (161 atoms): 8 s on one H200.", "r²SCAN relaxation and single point, in our DFT code (161 atoms): 17 s on one H200.", "single points in r²SCAN, HSE06, DD-PBE0, HISS, with the search for lower states, in our DFT code (161 atoms): 134 s on one H200.", "single points in HSE06, with the search for lower states, in our DFT code (161 atoms): 34 s on one H200."]}